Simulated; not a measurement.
{"formula": "AuSnF6", "space_group": "P-1", "property": "electric field gradients and quadrupole couplings", "method": {"name": "r²SCAN+rVV10", "program": "dft", "known_error": "These runs use the DFT code's usual PAW data, as the ground state did."}, "notes": ["The gradients are for atoms at rest. Vzz is the tensor's principal value of largest size. A coupling is the size of eQVzz/h, for the isotope's tabulated quadrupole moment Q (Stone, IAEA, INDC(NDS)-0833, 2021). A site's number counts its element's sites in the structure's order.", "Spin–orbit coupling is left out, which can move the gradients at and beside Au and Sn. In our tests it moved some heavy elements' by next to nothing, and Bi's in Bi₂Se₃ by over half.", "The gradients are those of the magnetic state, whose order, uneven filling of the orbitals or slight distortion can give a site a gradient or an asymmetry that the structure's symmetry forbids. Where it makes a site's atoms differ, the largest is given. An NQR line leaves out the hyperfine field of that order, which would split it.", "The remaining notes are on the crystal's structure and ground state.", "Without a U, the gap in r²SCAN+rVV10 of a compound with moments on an open d shell can be several times too narrow.", "With spin–orbit coupling a gap in r²SCAN+rVV10 is usually too narrow, so it needn't be nearer the real one than the gap without.", "r²SCAN+rVV10 can choose the wrong magnetic order, or give one to a crystal that really has none."], "values": {"sites": {"Au": {"Vzz_1e21_V_per_m2": -27.3, "asymmetry": 0.04, "Vzz_axis": "at 89° to its shortest bond (to F)", "isotope": "197Au", "quadrupole_coupling_size_MHz": 361, "highest_NQR_line_MHz": 181}, "Sn": {"Vzz_1e21_V_per_m2": -15.7, "asymmetry": 0.05}, "F1": {"Vzz_1e21_V_per_m2": 16.4, "asymmetry": 0.26}, "F2": {"Vzz_1e21_V_per_m2": 13.7, "asymmetry": 0.5}, "F3": {"Vzz_1e21_V_per_m2": 13.8, "asymmetry": 0.11}}}, "structure": {"cell": {"a": 5.107, "b": 4.966, "c": 5.602, "alpha": 69.22, "beta": 86.57, "gamma": 60.28}, "sites": [["Au", "1a", 0, 0, 0], ["Sn", "1f", 0.5, 0, 0.5], ["F", "2i", 0.1342, 0.129, 0.2741], ["F", "2i", 0.2233, 0.2114, 0.7306], ["F", "2i", 0.4745, 0.4145, 0.285]], "relaxed_in": "r²SCAN+rVV10", "starting_structure": "a calculated one from the Alexandria database"}, "ground_state": {"method": "r²SCAN+rVV10", "program": "dft", "energy_above_hull_meV_per_atom": 29, "magnetic_order": "antiferromagnetic"}, "notes_on_the_results": {"notes": ["By Löwdin's projections in the DFT code, Au's d orbitals hold 9.21 electrons, and dxy + dx²−y² − (dxz + dyz)/2 − dz² is −0.63, with z along the axis of Vzz. These counts move charge from anions to cations, so they compare only between sites with like neighbours, and to about 0.03 electron. A positive imbalance makes Vzz more positive, but uneven p orbitals, which aren't counted, often outweigh it.", "The gradient at Au is less sure than the known error says. Those of linear gold(I) were 11 to 38% too small, and those of square-planar gold(III) up to 1.9 mm/s off, most of all where the measured one is near zero."]}, "run_times": {"this_property": ["r²SCAN+rVV10 single point with electric field gradients (16 atoms, 189 k-points, spin-polarised): 3.0 min on 4 vCPUs (Intel Xeon).", "r²SCAN+rVV10 single point (16 atoms, 189 k-points, spin-polarised): 43 s on 16 vCPUs (AMD EPYC).", "Together these used 23 vCPU-minutes."]}}